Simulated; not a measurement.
{"formula": "La2ScAu3Ge4", "space_group": "P-4m2", "property": "Mössbauer parameters", "of": {"nucleus": "197Au"}, "method": {"name": "r²SCAN", "program": "dft", "known_error": "Those of linear gold(I) were 11 to 38% too small, and those of square-planar gold(III) up to 1.9 mm/s off, most of all where the measured one is near zero."}, "notes": ["Spin–orbit coupling is left out, which can move the gradients at and beside Au. In our tests it moved some heavy elements' by next to nothing, and Bi's in Bi₂Se₃ by over half.", "The line was fitted to shifts from −1.47 to +2.45 mm/s, so one outside that range may be further off."], "values": {"sites": {"Au1": {"isomer_shift_mm_per_s": null, "quadrupole_splitting_mm_per_s": 0.72, "Vzz_1e21_V_per_m2": 6.83, "asymmetry": 0, "Vzz_axis": "along c"}, "Au2": {"isomer_shift_mm_per_s": null, "quadrupole_splitting_mm_per_s": 0.13, "Vzz_1e21_V_per_m2": 1.16, "asymmetry": 0.37, "Vzz_axis": "at right angles to c"}}}, "structure": {"cell": {"a": 4.434, "c": 10.987}, "sites": [["La", "2g", 0, 0.5, 0.2633], ["Sc", "1a", 0, 0, 0], ["Au", "1b", 0.5, 0.5, 0], ["Au", "2g", 0, 0.5, 0.6252], ["Ge", "1c", 0.5, 0.5, 0.5], ["Ge", "1d", 0, 0, 0.5], ["Ge", "2g", 0, 0.5, 0.8573]], "relaxed_in": "r²SCAN", "starting_structure": "a calculated one from the Alexandria database"}, "ground_state": {"method": "r²SCAN", "program": "dft", "energy_above_hull_meV_per_atom": 75, "magnetic_order": "none"}, "notes_on_the_results": {"notes": ["The parameters are for atoms at rest. Velocities are for the γ ray of 77.3 keV. The splitting has the sign of eQVzz, for the ground level's tabulated quadrupole moment Q of +547 mb (Stone, IAEA, INDC(NDS)-0833, 2021). A site's number counts its element's sites in the structure's order.", "At Au1 the isomer shift comes out as +2.14 mm/s.", "At Au2 the isomer shift comes out as +3.44 mm/s.", "By Löwdin's projections in the DFT code, Au1's d orbitals hold 9.58 electrons, and dxy + dx²−y² − (dxz + dyz)/2 − dz² is −0.01, with z along the axis of Vzz; Au2's d orbitals hold 9.52 electrons, and dxy + dx²−y² − (dxz + dyz)/2 − dz² is −0.01, with z along the axis of Vzz. These counts move charge from anions to cations, so they compare only between sites with like neighbours, and to about 0.03 electron. A positive imbalance makes Vzz more positive, but uneven p orbitals, which aren't counted, often outweigh it.", "The isomer shift is against a source in Pt, from the density at the nucleus by a straight line that is fitted to the measured shifts of 12 sites. It misses those by nearly a fifth of their range, so the shift isn't given as a value."]}, "run_times": {"this_property": ["r²SCAN single point with electric field gradients (10 atoms, 1,960 k-points): 98 s on 4 vCPUs (Intel Xeon).", "r²SCAN single point with electric field gradients on a coarser k-mesh as a check (10 atoms, 784 k-points): 63 s on 4 vCPUs (Intel Xeon).", "r²SCAN single point (10 atoms, 384 k-points): 45 s on 4 vCPUs (AMD EPYC).", "Together these used 14 vCPU-minutes."]}}